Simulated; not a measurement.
{"formula": "K2PtP2", "space_group": "Cmcm", "property": "electric field gradients and quadrupole couplings", "method": {"name": "r²SCAN+rVV10", "program": "dft", "known_error": "In our tests on 74 crystals, 83 quadrupole couplings of various elements lay typically 10% from the measured ones, and within 25% four times in five, though small ones can be far off."}, "notes": ["The gradients are for atoms at rest. Vzz is the tensor's principal value of largest size. A coupling is the size of eQVzz/h, for the isotope's tabulated quadrupole moment Q (Stone, IAEA, INDC(NDS)-0833, 2021). A site's number counts its element's sites in the structure's order.", "Spin–orbit coupling is left out, which can move the gradients at and beside Pt. In our tests it moved some heavy elements' by next to nothing, and Bi's in Bi₂Se₃ by over half."], "caution": "Some of these results are doubtful; see the notes after them.", "structure": {"cell": {"a": 6.221, "b": 13.932, "c": 5.935}, "sites": [["K", "4c", 0, 0.2088, 0.25], ["K", "4c", 0, 0.5784, 0.25], ["Pt", "4a", 0, 0, 0], ["P", "8g", 0.1755, 0.8891, 0.25]], "relaxed_in": "r²SCAN+rVV10", "starting_structure": "a calculated one, made by putting other elements into a structure from the Materials Project or the Crystallography Open Database and relaxing it with the learned potential PET-OMat"}, "values": {"sites": {"K1": {"Vzz_1e21_V_per_m2": -2.68, "asymmetry": 0.52, "Vzz_axis": "along b", "isotope": "39K", "quadrupole_coupling_size_MHz": 3.91, "highest_NQR_line_MHz": 2.04}, "K2": {"Vzz_1e21_V_per_m2": 2.1, "asymmetry": 0.85, "Vzz_axis": "along b", "isotope": "39K", "quadrupole_coupling_size_MHz": 3.06, "highest_NQR_line_MHz": 1.7}, "Pt": {"Vzz_1e21_V_per_m2": null}, "P": {"Vzz_1e21_V_per_m2": 4.07, "asymmetry": 0.48}}}, "ground_state": {"method": "r²SCAN+rVV10", "program": "dft", "energy_above_hull_meV_per_atom": 29, "magnetic_order": "none"}, "notes_on_the_results": {"notes": ["In 10²¹ V/m², Vzz comes out as +14.8 (asymmetry 0.28) at Pt. That isn't given as a value, since it's what is left of large parts that cancel, on which our codes have disagreed.", "Where the asymmetry is near 1, Vzz's sign and axis say little.", "The remaining notes are on the crystal's structure and ground state.", "At its size, the gap in r²SCAN+rVV10 is typically 20 to 40% too narrow, by our tests, and can be under half the real one."]}, "run_times": {"this_property": ["r²SCAN+rVV10 single point with electric field gradients (10 atoms, 160 k-points): 13 s on 4 vCPUs (AMD EPYC)."]}}